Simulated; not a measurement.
{"molecule": "AlH(SiH3)", "what": "The cross section and rate for the ionisation of hydrido(silyl)aluminium by electrons, with its polarisability, in the gas", "formula": "H4AlSi", "ligands": {"SiH3": "silyl"}, "about": "Each species is calculated as one molecule in vacuum, in its lowest form found. Molecules are chosen to fill series, and some have never been made.", "series": ["The ions of MH(SiH3), in the gas", "The ions of Al(SiH3)X, in the gas", "The ions of AlHX, in the gas", "The ions of AlHₙ(SiH3), in the gas", "The ions of AlH₂₋ₙ(SiH3)ₙ, in the gas"], "method": {"structure": "The lowest form found of the neutral, a doublet, from starts that the learned potential OrbMol-v2 proposed. It was relaxed in ωB97X-D3(BJ), in PySCF.", "cross_section": "The binary-encounter-Bethe (BEB) model of Kim and Rudd (Phys. Rev. A 50, 3954), a formula with no fitted constant, on the binding and kinetic energies of Hartree–Fock orbitals from PySCF 2.15.1. Those are in def2-TZVP. The level with the largest share (96%) of the orbital that ωB97X-D3(BJ)'s ion lacks is moved to ωB97M-V's vertical ionisation energy, as is any that lies above that, and the others keep Hartree–Fock's energies, which are often too deep. The rates depend strongly on those levels, so they're rougher than the peak. It's the total over all the ions that a collision gives, but leaves out excitation followed by autoionisation. Orbitals of like energies are listed together. Atoms beyond Ne have that basis uncontracted, and SBKJC core potentials, after Huo and Kim (Chem. Phys. Lett. 319, 576). Ionisation from those cores is left out.", "on_G₀W₀'s_levels": "The same sum, on ωB97X-D3(BJ)'s orbitals in that basis, with their binding energies from PySCF's G₀W₀ (density-fitted, by analytic continuation), and with no level moved. Each estimates a band of the photoelectron spectrum, without spin–orbit coupling, though beyond about 20 eV a real band often breaks up into satellites. Levels that DFT puts deeper than 40 eV only keep DFT's energies, and are marked so. A level's make-up is Löwdin's, in the free atoms' orbitals. Each spin has levels of its own, which only roughly stand for the ion's multiplets.", "dipole_and_polarisability": "ωB97M-V without its VV10 term, in PySCF, with all electrons in x2c-TZVPPall and diffuse functions. The polarisability is the electronic part alone, from the dipole in small static fields."}, "checks_against_measurements": ["On 13 measured peak cross sections of main-group molecules (etchants, CO2 and halides of Si, Ga, Ge and Sn), BEB on Hartree–Fock's levels is off by a mean of 1.54 Å² (20.6%), and it misses the limits that were set beforehand (20% in values, 50% in their differences, and 85% of those with the right sign). Its mean signed error is -9.8%, and its largest is 3.71 Å². Its differences between related molecules are 38% off, and 10 of the 11 that are clearly not zero have the right sign. On those 13, BEB on G₀W₀'s levels is off by 22.7%, and misses the limits too. On 7 more (alcohols, oxides of nitrogen and C2H2), which are too few to judge, the two are off by 12.5% and 20.6%, or 16.1% and 19.5% with a rough value for SiMe4.", "The rates, and the cross sections away from the peak, aren't checked.", "On 240 measured photoelectron bands up to 20 eV, of 50 small closed-shell molecules with no metal (matched in order), G₀W₀ is off by a mean of 0.24 eV (1.6%) and at most 1.0 eV, which passes the limit of 3% that was set beforehand. On 58 measured first bands of closed shells, many with heavy atoms, G₀W₀ is off by a mean of 0.15 eV (1.3%) and at most 0.5 eV, which passes the limit of 3% that was set beforehand. Radicals' aren't checked.", "On 16 measured polarisabilities (of hydrides, halides, three metallocenes and OsO4), ωB97M-V is off by a mean of 0.31 Å³ (3.6%), which passes the limit of 6% that was set beforehand, as do its trends. It had no case like this one, so this counts as unchecked."], "vertical_ionisation_energy_eV": {"ωB97M-V": 7.3, "PBE0-D3(BJ)": 7.51, "r²SCAN-D4": 7.57, "B2GP-PLYP-D3(BJ)": 7.38, "CCSD(T)": 7.41}, "Hartree–Fock_orbitals_[binding_eV,kinetic_eV,electrons]": [[7.9, 9.6, 1, "moved to the ionisation energy"], [10.1, 12.0, 1], [10.7, 12.2, 1], [13.0, 14.2, 4], [13.7, 9.3, 1], [14.6, 8.6, 1], [19.4, 8.2, 2]], "BEB_cross_section_Å²": {"8 eV": 0.186, "10 eV": 0.701, "12 eV": 1.43, "15 eV": 2.88, "20 eV": 5.23, "30 eV": 7.87, "50 eV": 9.04, "70 eV": 8.74, "100 eV": 7.87, "200 eV": 5.59, "500 eV": 3.02, "1000 eV": 1.76}, "its_peak": {"eV": 52, "Å²": 9.04}, "BEB_rate_coefficient_for_Maxwellian_electrons_m³_per_s": {"kT = 2 eV": {"value": 8.5e-16, "with_the_methods'_highest_and_lowest_ionisation_energies": [7.3e-16, 8.5e-16]}, "kT = 3 eV": {"value": 4.6e-15, "with_the_methods'_highest_and_lowest_ionisation_energies": [4.1e-15, 4.6e-15]}, "kT = 5 eV": {"value": 2.1e-14, "with_the_methods'_highest_and_lowest_ionisation_energies": [2e-14, 2.1e-14]}, "kT = 10 eV": {"value": 8.5e-14, "with_the_methods'_highest_and_lowest_ionisation_energies": [8.3e-14, 8.5e-14]}}, "on_G₀W₀'s_levels": {"G₀W₀_levels_[binding_eV,kinetic_eV,electrons,make-up]": [[7.7, 9.7, 1, "59% Al 3p"], [10.0, 12.2, 1, "35% Si 3p, 30% H 1s"], [10.4, 12.5, 1, "34% H 1s, 31% Si 3p"], [12.5, 14.2, 4, "57% H 1s, 39% Si 3p"], [13.2, 9.0, 1, "41% H 1s, 39% Al 3s"], [13.8, 8.6, 1, "45% Al 3s, 37% H 1s"], [17.8, 8.1, 2, "50% Si 3s, 38% H 1s"]], "BEB_cross_section_Å²": {"8 eV": 0.0623, "10 eV": 0.519, "12 eV": 1.27, "15 eV": 2.95, "20 eV": 5.49, "30 eV": 8.24, "50 eV": 9.43, "70 eV": 9.1, "100 eV": 8.18, "200 eV": 5.79, "500 eV": 3.11, "1000 eV": 1.82}, "its_peak": {"eV": 51, "Å²": 9.43}, "BEB_rate_coefficient_for_Maxwellian_electrons_m³_per_s": {"kT = 2 eV": 7.2e-16, "kT = 3 eV": 4.3e-15, "kT = 5 eV": 2.1e-14, "kT = 10 eV": 8.8e-14}, "agreement": "Its first level, at 7.72 eV, is 6% above ωB97M-V's vertical ionisation energy. Its peak is 4% above that on Hartree–Fock's levels, and its rate at kT = 3 eV is 7% below theirs."}, "in_ωB97M-V": {"dipole_moment_D": 0.74, "mean_polarisability_Å³": 11.4}, "atoms_in_ωB97X-D3(BJ)_Å": "Al 0.000 0.000 0.000; H -0.053 -1.570 -0.309; Si -1.421 0.867 1.805; H -2.851 0.521 1.569; H -1.018 0.264 3.107; H -1.332 2.344 1.948", "run_times": ["ωB97X-D3(BJ) relaxations of a neutral species, with its vibrations, and its single points in four functionals and with spin–orbit coupling, and its ions at that structure, its Hartree–Fock orbitals and its dipole in small fields, in PySCF (6 atoms): 150 s on 4 vCPUs (Intel Xeon).", "ωB97X-D3(BJ) single points of a neutral and its cation, with the neutral's Hartree–Fock orbitals and G0W0 levels, in PySCF (6 atoms): 39 s on 4 vCPUs (AMD EPYC)."]}